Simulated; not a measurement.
{"formula": "Cd3TeO6", "space_group": "P2_1/c", "property": "effective masses", "method": {"name": "r²SCAN without spin–orbit coupling or phonons, as the bare bands' conductivity masses, averaged over each edge's carriers at 300 K", "program": "The DFT code and BoltzTraP2 26.3.1"}, "notes": ["A carrier's mass is the harmonic mean over directions.", "The distance to the next band is the least at one k-point, among the states within 0.1 eV of the edge.", "The remaining notes are on the crystal's structure and ground state.", "A real form can lie above another if it is made at high pressure or temperature. DFT can also misrank two forms, as r²SCAN puts rutile above anatase, and hcp Co above bcc.", "The gap of an oxide of Zn, Cd, In or tetravalent Sn in r²SCAN is often half the real one."], "caution": "Some of these results are doubtful; see the notes after them.", "structure": {"cell": {"a": 5.506, "b": 5.66, "c": 9.757, "beta": 124.36}, "sites": [["Cd", "2a", 0, 0, 0], ["Cd", "4e", 0.2288, 0.0471, 0.7418], ["Te", "2d", 0.5, 0, 0.5], ["O", "4e", 0.1607, 0.1767, 0.4495], ["O", "4e", 0.2529, 0.7211, 0.419], ["O", "4e", 0.3981, 0.0728, 0.278]], "relaxed_in": "r²SCAN", "starting_structure": "a calculated one from the Materials Project"}, "values": {"electron_mass_mₑ": 0.22, "electron_masses_by_direction_mₑ": {"normal to the ab plane": 0.21, "along b": 0.22, "along a": 0.22}, "electron_density_of_states_mass_mₑ": 0.21, "effective_density_of_conduction_states_at_300_K_per_cm3": 2.5e+18, "conduction_bottom_at": "Γ", "distance_to_the_next_conduction_band_eV": 3.1, "hole_mass_mₑ": 3.2, "hole_masses_by_direction_mₑ": {"at 13° from c": 3.4, "across that direction": 3.1}, "hole_density_of_states_mass_mₑ": 6.4, "effective_density_of_valence_states_at_300_K_per_cm3": 4e+20, "valence_top_at": "Γ", "distance_to_the_next_valence_band_eV": 0.0}, "ground_state": {"method": "r²SCAN", "program": "dft", "energy_above_hull_meV_per_atom": 10, "magnetic_order": "none"}, "notes_on_the_results": {"notes": ["The gap of these bands, 1.37 eV, is well under HSE06's with spin–orbit coupling, 2.38, so a light band's mass is probably too light.", "The remaining notes are on the crystal's structure and ground state.", "The crystal lies 10 meV per atom above another structure of this formula, one from OQMD in space group R-3."], "on_the_method": {"known_error": "We have no test on bands as narrow as its holes', whose masses depend strongly on the functional, and whose real carriers often hop as small polarons."}}, "run_times": {"this_property": ["r²SCAN single point with band energies, 6 runs (20 atoms, 36 k-points): from 13 s (bands at 67 k-points) to 33 s (bands at 320 k-points) on 16 vCPUs (AMD EPYC), summing to 2.0 min.", "BoltzTraP2, band interpolation and Boltzmann transport (20 atoms, 7 bands, 733 irreducible k-points): 35 s on 4 vCPUs (AMD EPYC).", "Together these used 34 vCPU-minutes."]}}